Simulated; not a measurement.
{"formula": "LaRu4B4", "space_group": "P4_2/n", "property": "orbital make-up of the electronic states", "method": {"name": "r²SCAN, with Löwdin's projections of the states", "program": "our DFT code", "known_error": "In our tests on 61 crystals, our DFT code and VASP agreed within 0.05 eV on a centre and 1 point on a share nine times in ten, but another choice of orbitals often changes a share by 10 to 60% of itself, and typically moves a centre by 0.1 eV, or by 0.3 for an early metal's d and 0.7 for a metal's p."}, "notes": ["Our DFT code projects the states on free atoms' orbitals, made orthogonal by Löwdin's method, and our own script averages over energy, so counts and shares are approximate.", "A shell's centre is the mean energy of the middle 80% of its filled states, over all its element's atoms, and its marks are the means around their 10% and 90% points. Its count includes its share of the bonds, so a formally empty shell has one too.", "Energies are from the Fermi level, and states are counted down to −12 eV, or −17 for La 5d and B 2p. A shell may have gaps between its marks, so its centre is a mean and needn't be a level. Weight in a distant band can pull a mark far out, and the centre too.", "Densities of states are of both spins, and are converged to about 5%, except beside narrow peaks and in dips. Those at the Fermi level are averaged over about 0.1 eV, so beside a steep edge they take in its tail.", "The rest of the states lies in shells that aren't named, such as most elements' outer s, or in no orbital, as between the atoms. Most metals' empty p shells aren't projected on, so their neighbours' counts and shares take in part of that weight.", "The d shell of La is wide enough to take in part of the neighbours' states, so its weight in the filled states and at the Fermi level can be too high.", "The f shell of La is empty in the free atom, so its count is mixed in from other states, and its weight in the filled states and at the Fermi level depends much on the projection."], "caution": "The crystal's structure or ground state is in some doubt; see the notes after the results.", "values": {"filled_shells": {"La 5d": {"electrons_per_atom": 2.0, "centre_eV": -2.85, "lower_mark_eV": -8.1, "upper_mark_eV": -0.5}, "La 4f": {"electrons_per_atom": 0.2, "centre_eV": -1.86, "lower_mark_eV": -5.7, "upper_mark_eV": -0.1}, "Ru 4d": {"electrons_per_atom": 7.1, "centre_eV": -2.95, "lower_mark_eV": -6.0, "upper_mark_eV": -0.6}, "B 2p": {"electrons_per_atom": 2.4, "centre_eV": -4.05, "lower_mark_eV": -7.6, "upper_mark_eV": -1.3}}, "states_at_the_fermi_level_per_eV_per_atom": 0.72, "mean_states_per_eV_per_atom_in_ranges_from_the_fermi_level": {"−1.5 to 0 eV": 0.71, "−0.3 to 0 eV": 0.73, "0 to 0.3 eV": 0.37, "0 to 1.5 eV": 0.33}, "shares_at_the_fermi_level_percent": {"Ru 4d": 73, "B 2p": 14, "La 5d": 5, "La 4f": 2, "the rest": 6}, "states_at_the_fermi_level_per_eV_per_atom_of_its_element": {"La 5d": 0.33, "La 4f": 0.15, "Ru 4d": 1.18, "B 2p": 0.22}}, "structure": {"origin_choice": 2, "cell": {"a": 7.563, "c": 3.988}, "sites": [["La", "2a", 0.25, 0.25, 0.25], ["Ru", "8g", 0.1063, 0.6427, 0.1424], ["B", "8g", 0.0375, 0.9157, 0.142]], "relaxed_in": "r²SCAN", "starting_structure": "a measured one from the Crystallography Open Database"}, "ground_state": {"method": "r²SCAN", "program": "our DFT code", "energy_above_hull_meV_per_atom": 10, "magnetic_order": "none"}, "notes_on_the_results": {"notes": ["Within 1.5 eV of the Fermi level the density of states, per eV and atom and averaged over about 0.1 eV, is highest (0.93) at the lower end of that range. Within 1.5 eV of the Fermi level it is lowest (0.071) at +0.35 eV.", "The remaining notes are on the crystal's structure and ground state.", "Learned potentials relaxed some other structures of this formula and put them higher, and DFT didn't calculate them, so one may still be lower."]}, "run_times": {"this_property": ["Our DFT code, r²SCAN single point with density of states (18 atoms, 225 k-points, 1,377-point k-mesh for the density of states): 28 s on 16 vCPUs (AMD EPYC)."]}}